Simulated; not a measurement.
{"formula": "RhSbS", "space_group": "P2_13", "property": "Pockels effect", "method": {"name": "r²SCAN perturbation theory for χ⁽²⁾, the Raman tensors, the Born charges and the vibrations at Γ, in a clamped cell at 0 K and at low optical frequency", "program": "Our DFT code, with our own scripts for combining those by Veithen, Gonze and Ghosez's formula", "known_error": "In our tests on three crystals whose gaps in r²SCAN are under 1.5 eV, CdSe's r was 0.9 times the measured one, GaAs's 1.4 times, and CuCl's had the wrong sign."}, "notes": ["r is in Voigt's notation, with x, y and z along a, b and c. Symmetry gives the entries that aren't listed, and all change sign in the inverted crystal.", "Each largest value is over all polarisations of the light and directions of the field. The field's sense, which isn't given, is the one that makes r positive, and its parts' signs follow that.", "A field E changes the refractive index n by −n³rE/2.", "A direction in square brackets is a lattice vector's.", "The values leave out spin–orbit coupling."], "caution": "The crystal's structure or ground state is in some doubt; see the notes after the results.", "values": {"largest_r_pm_per_V": 0.77, "largest_n3r_pm_per_V": 56.7, "largest_n3r_over_the_permittivity_along_the_field_pm_per_V": 2.51, "of_the_largest_r": {"light_polarised": "along [111]", "field": "along [111]", "electrons_part_pm_per_V": 0.5, "ions_part_pm_per_V": 0.27, "clamped_permittivity_along_the_field": 22.6, "vibrations_that_give_most": [{"frequency_cm-1": 191, "part_pm_per_V": 0.19, "kinetic_energy": "89% on Rh"}, {"frequency_cm-1": 298, "part_pm_per_V": -0.04, "kinetic_energy": "80% on S and 19% on Rh"}, {"frequency_cm-1": 230, "part_pm_per_V": 0.04, "kinetic_energy": "47% on Sb and 47% on Rh"}]}, "r_pm_per_V": {"r41": 0.66}, "electrons_parts_pm_per_V": {"r41": 0.43}, "ions_parts_pm_per_V": {"r41": 0.23}, "refractive_index": 4.199}, "structure": {"cell": {"a": 6.07}, "sites": [["Rh", "4a", 0.261, 0.261, 0.261], ["Sb", "4a", 0.6296, 0.6296, 0.6296], ["S", "4a", 0.8674, 0.8674, 0.8674]], "relaxed_in": "r²SCAN", "starting_structure": "a calculated one from the Materials Project"}, "ground_state": {"method": "r²SCAN", "program": "our DFT code", "energy_above_hull_meV_per_atom": 0, "magnetic_order": "none"}, "notes_on_the_results": {"notes": ["The electrons' response keeps r²SCAN's own gap, which is about 1.3 eV on its k-mesh, though a mesh can miss the band edges. The cell is clamped, as above its acoustic resonances, so the part that a piezoelectric strain adds is left out.", "The product n³r is largest for about the same light and field as r.", "The ratio of n³r to the clamped permittivity along the field is largest for about the same light and field as r.", "The remaining notes are on the crystal's structure and ground state.", "Only estimates put some other structures of this formula higher, so one may still be lower. They rest partly on a stored DFT result in VASP's r²SCAN+D3, shifted by a fit to the scale of our DFT code's r²SCAN, and partly on a structure that a learned potential relaxed, and DFT didn't.", "Without spin–orbit coupling, a narrow gap in r²SCAN of a compound of Sb, Te, Hg or Tl can be too wide as well as too narrow."]}, "run_times": {"this_property": ["Our DFT code, r²SCAN DFPT Raman tensors and χ⁽²⁾ with their ground state (12 atoms, 4×4×4 k-mesh, further k-points of its own for the field's response): 2.3 min on 16 vCPUs (AMD EPYC).", "Our DFT code, r²SCAN DFPT Γ-point phonons, permittivity and Born charges with their ground state (12 atoms, 5×5×5 k-mesh, further k-points of its own for the field's response): 40 s on 16 vCPUs (AMD EPYC).", "Together these used 47 vCPU-minutes."]}}